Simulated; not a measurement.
{"material": "amorphous Si₀.₅Ti₀.₅O₁.₂₂N₀.₅₂ on GaN", "family": "amorphous insulators on GaN and silicon carbide", "design": {"channel": "GaN", "host": "Ti", "guest": "Si", "share": 0.5, "nitrogen": 0.3}, "what": "one periodic stack of amorphous Si₀.₅Ti₀.₅O₁.₂₂N₀.₅₂ and GaN(0001), with two interfaces", "formula": "Ga120Ti22H18N146O58Si22", "method": "Quenched from the melt with the learned potential PET-MAD, and partly relaxed in r²SCAN with the channel's inner planes held. The barriers use this stack's line-up, HSE06 edges for the channel, and dielectric-dependent PBE0 edges for the vibrating glass. The channel is two mirrored halves, whose backs are capped with hydrogen and face each other across a gap.", "check_against_measurements": {"summary": "Barriers for holes were compared with 18 photoemission values from three groups, mostly of simple oxides on GaN. A change of insulator within one group's values was 0.63 eV off, against 1.03 eV for predicting no change, but among the metal oxides alone it was hardly better than predicting no change. Barriers for electrons failed the same check (1.6 eV off, no better than no change), and oxynitrides, the interface's own dipole and the other properties are unchecked.", "properties": {"barrier for holes": {"bar": "missed, with an error in a change of 0.63 eV, where 0.5 was allowed and predicting no change gives 1.03", "least_change_taken_as_resolved": "0.65 eV"}}, "failed": {"barrier for electrons": "an error in a change of 1.63 eV, against a bar of 0.50 and 1.60 for predicting no change"}}, "known_limit": "Against 12 measured cases on GaN and SiC, ten of this method's conduction edges were within about 0.8 eV, as often high as low. MgO's was about 3 eV too low, and that of an oxide of Al and Ti 1.5 eV too high. So a change in the barrier for electrons between insulators was no better than predicting none.", "caveats": ["By our own rule, a cell is partly crystallised if its cations' strongest Bragg peak is over half a perfect crystal's. Glassy ones have 0.15 to 0.4 of it, and some lie between.", "The hybrid's gaps of these glasses can miss those of real films by about 2 eV either way. Silica's is 9.9 eV against a measured 8.9 (Afanas'ev and Stesmans, 2000), and MgO's barriers on GaN are 2.3 eV for holes and 0.1 for electrons, against a measured 1.2 and 2.8 (Supardan and colleagues, 2019)."], "against_photoemission": "This very pair wasn't compared. In the check's SiO₂ on GaN, the barrier for holes is within 0.1 eV of the median of 2 series of measurements (whose values span 1.2 eV). In the check's TiO₂ on GaN, the insulator's conduction edge over the channel's valence edge is 0.53 eV above one group's measured value, and the barrier for holes is 0.34 eV above one group's measured value. Nitrogen moves the valence edge, and this design may miss by another amount.", "quench_ps": 13.8, "partly_crystallised": false, "strongest_bragg_peak_of_the_cations": 0.211, "barriers_ev": {"electrons": 1.443, "holes": -0.022}, "r2scan_gap_at_one_k_point_ev": 1.298, "largest_force_left_ev_angstrom": 0.119, "structure_from_learned_potential": {"lattice_angstrom": [[9.567, 5.524, 0.0], [-9.567, 5.524, 0.0], [0.0, 0.0, 45.65]], "sites_fractional": [["Ga", 0.0034, 0.5009, 0.6191], ["Ga", 0.1721, 0.8464, 0.6132], ["Ga", 0.0137, 0.9943, 0.6113], ["Ga", 0.1698, 0.3342, 0.6124], ["Ga", 0.345, 0.6737, 0.6149], ["Ga", 0.3401, 0.1714, 0.613], ["Ga", 0.4993, 0.4966, 0.6143], ["Ga", 0.6684, 0.8337, 0.6082], ["Ga", 0.4992, 0.0012, 0.6128], ["Ga", 0.669, 0.3322, 0.6143], ["Ga", 0.8348, 0.6638, 0.6169], ["Ga", 0.8353, 0.1629, 0.6163], ["N", 0.1728, 0.6729, 0.6044], ["N", 0.3368, 0.0061, 0.5983], ["N", 0.1695, 0.1668, 0.5994], ["N", 0.3363, 0.5034, 0.5999], ["N", 0.5062, 0.8387, 0.5985], ["N", 0.507, 0.3382, 0.5991], ["N", 0.668, 0.6652, 0.6018], ["N", 0.8423, 0.998, 0.6015], ["N", 0.6707, 0.164, 0.6009], ["N", 0.839, 0.5008, 0.6022], ["N", 0.9956, 0.8226, 0.5986], ["N", 0.0, 0.3335, 0.6024], ["Ga", 0.1668, 0.6668, 0.559], ["Ga", 0.3336, 0.0009, 0.5565], ["Ga", 0.1677, 0.1671, 0.5568], ["Ga", 0.3343, 0.5008, 0.5574], ["Ga", 0.4994, 0.8339, 0.5562], ["Ga", 0.5012, 0.3339, 0.5571], ["Ga", 0.6672, 0.6647, 0.5575], ["Ga", 0.8355, 0.0015, 0.5571], ["Ga", 0.6672, 0.1665, 0.5579], ["Ga", 0.8347, 0.5003, 0.5588], ["Ga", 0.9987, 0.8309, 0.5566], ["Ga", 0.9995, 0.334, 0.5586], ["N", 0.0, 0.5, 0.5437], ["N", 0.1667, 0.8333, 0.5437], ["N", 0.0, 0.0, 0.5437], ["N", 0.1667, 0.3333, 0.5437], ["N", 0.3333, 0.6667, 0.5437], ["N", 0.3333, 0.1667, 0.5437], ["N", 0.5, 0.5, 0.5437], ["N", 0.6667, 0.8333, 0.5437], ["N", 0.5, 0.0, 0.5437], ["N", 0.6667, 0.3333, 0.5437], ["N", 0.8333, 0.6667, 0.5437], ["N", 0.8333, 0.1667, 0.5437], ["Ga", 0.0, 0.5, 0.5008], ["Ga", 0.1667, 0.8333, 0.5008], ["Ga", 0.0, 0.0, 0.5008], ["Ga", 0.1667, 0.3333, 0.5008], ["Ga", 0.3333, 0.6667, 0.5008], ["Ga", 0.3333, 0.1667, 0.5008], ["Ga", 0.5, 0.5, 0.5008], ["Ga", 0.6667, 0.8333, 0.5008], ["Ga", 0.5, 0.0, 0.5008], ["Ga", 0.6667, 0.3333, 0.5008], ["Ga", 0.8333, 0.6667, 0.5008], ["Ga", 0.8333, 0.1667, 0.5008], ["N", 0.1667, 0.6667, 0.4868], ["N", 0.3333, 1.0, 0.4868], ["N", 0.1667, 0.1667, 0.4868], ["N", 0.3333, 0.5, 0.4868], ["N", 0.5, 0.8333, 0.4868], ["N", 0.5, 0.3333, 0.4868], ["N", 0.6667, 0.6667, 0.4868], ["N", 0.8333, 1.0, 0.4868], ["N", 0.6667, 0.1667, 0.4868], ["N", 0.8333, 0.5, 0.4868], ["N", 0.0, 0.8333, 0.4868], ["N", 1.0, 0.3333, 0.4868], ["Ga", 0.1667, 0.6667, 0.4439], ["Ga", 0.3333, 1.0, 0.4439], ["Ga", 0.1667, 0.1667, 0.4439], ["Ga", 0.3333, 0.5, 0.4439], ["Ga", 0.5, 0.8333, 0.4439], ["Ga", 0.5, 0.3333, 0.4439], ["Ga", 0.6667, 0.6667, 0.4439], ["Ga", 0.8333, 1.0, 0.4439], ["Ga", 0.6667, 0.1667, 0.4439], ["Ga", 0.8333, 0.5, 0.4439], ["Ga", 0.0, 0.8333, 0.4439], ["Ga", 1.0, 0.3333, 0.4439], ["N", 0.0, 0.5, 0.4299], ["N", 0.1667, 0.8333, 0.4299], ["N", 0.0, 0.0, 0.4299], ["N", 0.1667, 0.3333, 0.4299], ["N", 0.3333, 0.6667, 0.4299], ["N", 0.3333, 0.1667, 0.4299], ["N", 0.5, 0.5, 0.4299], ["N", 0.6667, 0.8333, 0.4299], ["N", 0.5, 0.0, 0.4299], ["N", 0.6667, 0.3333, 0.4299], ["N", 0.8333, 0.6667, 0.4299], ["N", 0.8333, 0.1667, 0.4299], ["Ga", 0.0, 0.5, 0.387], ["Ga", 0.1667, 0.8333, 0.387], ["Ga", 0.0, 0.0, 0.387], ["Ga", 0.1667, 0.3333, 0.387], ["Ga", 0.3333, 0.6667, 0.387], ["Ga", 0.3333, 0.1667, 0.387], ["Ga", 0.5, 0.5, 0.387], ["Ga", 0.6667, 0.8333, 0.387], ["Ga", 0.5, 0.0, 0.387], ["Ga", 0.6667, 0.3333, 0.387], ["Ga", 0.8333, 0.6667, 0.387], ["Ga", 0.8333, 0.1667, 0.387], ["N", 0.1667, 0.6667, 0.373], ["N", 0.3333, 1.0, 0.373], ["N", 0.1667, 0.1667, 0.373], ["N", 0.3333, 0.5, 0.373], ["N", 0.5, 0.8333, 0.373], ["N", 0.5, 0.3333, 0.373], ["N", 0.6667, 0.6667, 0.373], ["N", 0.8333, 1.0, 0.373], ["N", 0.6667, 0.1667, 0.373], ["N", 0.8333, 0.5, 0.373], ["N", 0.0, 0.8333, 0.373], ["N", 1.0, 0.3333, 0.373], ["H", 0.3333, 1.0, 0.3507], ["H", 0.1667, 0.1667, 0.3507], ["H", 0.3333, 0.5, 0.3507], ["H", 0.5, 0.8333, 0.3507], ["H", 0.6667, 0.6667, 0.3507], ["H", 0.6667, 0.1667, 0.3507], ["H", 0.8333, 0.5, 0.3507], ["H", 0.0, 0.8333, 0.3507], ["H", 1.0, 0.3333, 0.3507], ["Ga", 0.9995, 0.4991, 0.002], ["Ga", 0.1655, 0.8398, 0.9983], ["Ga", 0.987, 0.9953, 0.9987], ["Ga", 0.1618, 0.3319, 0.0024], ["Ga", 0.3478, 0.6749, 0.0005], ["Ga", 0.3234, 0.1699, 0.0006], ["Ga", 0.4979, 0.4944, 0.9983], ["Ga", 0.6468, 0.823, 0.002], ["Ga", 0.49, 0.9975, 0.9971], ["Ga", 0.6627, 0.3324, 0.0015], ["Ga", 0.835, 0.6656, 0.9996], ["Ga", 0.8264, 0.1642, 0.0032], ["N", 0.1713, 0.6702, 0.0108], ["N", 0.329, 0.0049, 0.0135], ["N", 0.153, 0.1616, 0.0147], ["N", 0.3334, 0.5002, 0.0134], ["N", 0.4963, 0.8421, 0.0175], ["N", 0.4955, 0.3303, 0.0149], ["N", 0.6645, 0.6634, 0.0122], ["N", 0.8196, 0.9921, 0.0144], ["N", 0.6581, 0.163, 0.0136], ["N", 0.8331, 0.5004, 0.0152], ["N", 0.9965, 0.8331, 0.0138], ["N", 0.995, 0.3322, 0.0158], ["Ga", 0.1683, 0.6684, 0.0561], ["Ga", 0.3337, 0.0008, 0.0562], ["Ga", 0.1648, 0.1651, 0.0571], ["Ga", 0.3343, 0.5005, 0.0567], ["Ga", 0.5, 0.8354, 0.0585], ["Ga", 0.4992, 0.3328, 0.0571], ["Ga", 0.6667, 0.6658, 0.0563], ["Ga", 0.832, 0.9985, 0.0571], ["Ga", 0.6641, 0.1651, 0.0567], ["Ga", 0.8331, 0.5002, 0.0574], ["Ga", 0.9999, 0.8336, 0.0564], ["Ga", 0.9995, 0.3333, 0.058], ["N", 0.0, 0.5, 0.0709], ["N", 0.1667, 0.8333, 0.0709], ["N", 0.0, 0.0, 0.0709], ["N", 0.1667, 0.3333, 0.0709], ["N", 0.3333, 0.6667, 0.0709], ["N", 0.3333, 0.1667, 0.0709], ["N", 0.5, 0.5, 0.0709], ["N", 0.6667, 0.8333, 0.0709], ["N", 0.5, 0.0, 0.0709], ["N", 0.6667, 0.3333, 0.0709], ["N", 0.8333, 0.6667, 0.0709], ["N", 0.8333, 0.1667, 0.0709], ["Ga", 0.0, 0.5, 0.1138], ["Ga", 0.1667, 0.8333, 0.1138], ["Ga", 0.0, 0.0, 0.1138], ["Ga", 0.1667, 0.3333, 0.1138], ["Ga", 0.3333, 0.6667, 0.1138], ["Ga", 0.3333, 0.1667, 0.1138], ["Ga", 0.5, 0.5, 0.1138], ["Ga", 0.6667, 0.8333, 0.1138], ["Ga", 0.5, 0.0, 0.1138], ["Ga", 0.6667, 0.3333, 0.1138], ["Ga", 0.8333, 0.6667, 0.1138], ["Ga", 0.8333, 0.1667, 0.1138], ["N", 0.1667, 0.6667, 0.1278], ["N", 0.3333, 1.0, 0.1278], ["N", 0.1667, 0.1667, 0.1278], ["N", 0.3333, 0.5, 0.1278], ["N", 0.5, 0.8333, 0.1278], ["N", 0.5, 0.3333, 0.1278], ["N", 0.6667, 0.6667, 0.1278], ["N", 0.8333, 1.0, 0.1278], ["N", 0.6667, 0.1667, 0.1278], ["N", 0.8333, 0.5, 0.1278], ["N", 0.0, 0.8333, 0.1278], ["N", 1.0, 0.3333, 0.1278], ["Ga", 0.1667, 0.6667, 0.1707], ["Ga", 0.3333, 1.0, 0.1707], ["Ga", 0.1667, 0.1667, 0.1707], ["Ga", 0.3333, 0.5, 0.1707], ["Ga", 0.5, 0.8333, 0.1707], ["Ga", 0.5, 0.3333, 0.1707], ["Ga", 0.6667, 0.6667, 0.1707], ["Ga", 0.8333, 1.0, 0.1707], ["Ga", 0.6667, 0.1667, 0.1707], ["Ga", 0.8333, 0.5, 0.1707], ["Ga", 0.0, 0.8333, 0.1707], ["Ga", 1.0, 0.3333, 0.1707], ["N", 0.0, 0.5, 0.1847], ["N", 0.1667, 0.8333, 0.1847], ["N", 0.0, 0.0, 0.1847], ["N", 0.1667, 0.3333, 0.1847], ["N", 0.3333, 0.6667, 0.1847], ["N", 0.3333, 0.1667, 0.1847], ["N", 0.5, 0.5, 0.1847], ["N", 0.6667, 0.8333, 0.1847], ["N", 0.5, 0.0, 0.1847], ["N", 0.6667, 0.3333, 0.1847], ["N", 0.8333, 0.6667, 0.1847], ["N", 0.8333, 0.1667, 0.1847], ["Ga", 0.0, 0.5, 0.2276], ["Ga", 0.1667, 0.8333, 0.2276], ["Ga", 0.0, 0.0, 0.2276], ["Ga", 0.1667, 0.3333, 0.2276], ["Ga", 0.3333, 0.6667, 0.2276], ["Ga", 0.3333, 0.1667, 0.2276], ["Ga", 0.5, 0.5, 0.2276], ["Ga", 0.6667, 0.8333, 0.2276], ["Ga", 0.5, 0.0, 0.2276], ["Ga", 0.6667, 0.3333, 0.2276], ["Ga", 0.8333, 0.6667, 0.2276], ["Ga", 0.8333, 0.1667, 0.2276], ["N", 0.1667, 0.6667, 0.2416], ["N", 0.3333, 1.0, 0.2416], ["N", 0.1667, 0.1667, 0.2416], ["N", 0.3333, 0.5, 0.2416], ["N", 0.5, 0.8333, 0.2416], ["N", 0.5, 0.3333, 0.2416], ["N", 0.6667, 0.6667, 0.2416], ["N", 0.8333, 1.0, 0.2416], ["N", 0.6667, 0.1667, 0.2416], ["N", 0.8333, 0.5, 0.2416], ["N", 0.0, 0.8333, 0.2416], ["N", 1.0, 0.3333, 0.2416], ["H", 0.3333, 1.0, 0.2639], ["H", 0.1667, 0.1667, 0.2639], ["H", 0.3333, 0.5, 0.2639], ["H", 0.5, 0.8333, 0.2639], ["H", 0.6667, 0.6667, 0.2639], ["H", 0.6667, 0.1667, 0.2639], ["H", 0.8333, 0.5, 0.2639], ["H", 0.0, 0.8333, 0.2639], ["H", 1.0, 0.3333, 0.2639], ["O", 0.2665, 0.6917, 0.7625], ["N", 0.8167, 0.2968, 0.6975], ["O", 0.4229, 0.9425, 0.6491], ["O", 0.3758, 0.2217, 0.6515], ["Si", 0.1401, 0.9738, 0.6782], ["O", 0.6221, 0.331, 0.8722], ["N", 0.2739, 0.0324, 0.8507], ["O", 0.3482, 0.7754, 0.7082], ["Si", 0.1643, 0.5683, 0.8446], ["O", 0.3496, 0.5003, 0.7007], ["N", 0.404, 0.7345, 0.9133], ["O", 0.0188, 0.5028, 0.6594], ["O", 0.1126, 0.4151, 0.9081], ["O", 0.0294, 0.2946, 0.6906], ["Si", 0.1451, 0.0129, 0.8739], ["Ti", 0.8967, 0.6991, 0.756], ["Ti", 0.5017, 0.76, 0.8371], ["Ti", 0.3251, 0.3189, 0.6736], ["Si", 0.3955, 0.0008, 0.8355], ["Si", 0.4015, 0.3252, 0.9394], ["Ti", 0.4432, 0.9464, 0.6873], ["N", 0.4512, 0.8938, 0.8551], ["Si", 0.6922, 0.8869, 0.7125], ["O", 0.2057, 0.1327, 0.6931], ["Ti", 0.3584, 0.1157, 0.7206], ["O", 0.6525, 0.5616, 0.7511], ["O", 0.3302, 0.9245, 0.903], ["N", 0.1443, 0.9944, 0.9109], ["Ti", 0.3207, 0.5375, 0.8969], ["N", 0.7157, 0.4653, 0.8212], ["Ti", 0.0108, 0.0329, 0.7232], ["O", 0.8969, 0.2028, 0.8583], ["N", 0.4464, 0.9511, 0.9569], ["Si", 0.9947, 0.4279, 0.691], ["O", 0.8511, 0.7893, 0.9082], ["Ti", 0.1924, 0.7356, 0.728], ["O", 0.1468, 0.1644, 0.8656], ["O", 0.0129, 0.5344, 0.8315], ["O", 0.3942, 0.5329, 0.7601], ["Si", 0.5948, 0.4056, 0.7368], ["O", 0.4941, 0.7307, 0.9691], ["N", 0.6416, 0.8341, 0.7476], ["Si", 0.6628, 0.9424, 0.776], ["O", 0.7488, 0.6761, 0.8547], ["O", 0.1399, 0.3471, 0.9625], ["Si", 0.8372, 0.4893, 0.9484], ["O", 0.6979, 0.3578, 0.9622], ["N", 0.1926, 0.4355, 0.8573], ["N", 0.2393, 0.3264, 0.8037], ["O", 0.8435, 0.05, 0.7116], ["O", 0.8736, 0.6454, 0.9594], ["O", 0.8072, 0.9865, 0.7945], ["N", 0.5393, 0.1611, 0.8241], ["Ti", 0.2156, 0.9873, 0.7761], ["Ti", 0.0624, 0.2662, 0.8769], ["N", 0.6888, 0.7532, 0.6928], ["Ti", 0.6519, 0.2164, 0.7875], ["O", 0.3501, 0.4061, 0.9149], ["O", 0.3553, 0.9984, 0.7484], ["O", 0.6423, 0.3249, 0.7598], ["Si", 0.5005, 0.8403, 0.9427], ["Si", 0.3519, 0.8099, 0.8862], ["O", 0.849, 0.1647, 0.9626], ["N", 0.5143, 0.1409, 0.6992], ["N", 0.9299, 0.9644, 0.9588], ["O", 0.0944, 0.8006, 0.7537], ["Si", 0.3441, 0.7658, 0.7929], ["Ti", 0.2439, 0.4994, 0.7332], ["O", 0.8214, 0.1111, 0.655], ["O", 0.4489, 0.6165, 0.8659], ["Si", 0.71, 0.6216, 0.821], ["O", 0.2073, 0.3326, 0.6513], ["Ti", 0.358, 0.4586, 0.8289], ["N", 0.5485, 0.6062, 0.813], ["Si", 0.8409, 0.0341, 0.9422], ["Si", 0.9064, 0.916, 0.7882], ["O", 0.6681, 0.3153, 0.6531], ["Si", 0.8308, 0.8159, 0.8741], ["Ti", 0.6383, 0.2806, 0.9079], ["O", 0.6748, 0.9251, 0.9355], ["O", 0.657, 0.0798, 0.7674], ["Ti", 0.5724, 0.6552, 0.7703], ["N", 0.4586, 0.2223, 0.9228], ["O", 0.502, 0.4574, 0.9598], ["O", 0.1803, 0.0944, 0.7465], ["O", 0.1386, 0.959, 0.643], ["N", 0.9193, 0.9013, 0.7504], ["N", 0.3377, 0.1645, 0.7905], ["N", 0.0976, 0.5436, 0.7178], ["Si", 0.8749, 0.478, 0.8091], ["O", 0.6612, 0.42, 0.7045], ["O", 0.2349, 0.9197, 0.6956], ["Ti", 1.0, 0.8686, 0.9351], ["O", 0.9153, 0.5708, 0.7797], ["O", 0.4362, 0.3454, 0.8402], ["O", 0.4997, 0.4944, 0.6562], ["O", 0.1551, 0.3231, 0.7438], ["N", 0.92, 0.1412, 0.912], ["O", 0.314, 0.8941, 0.8047], ["Ti", 0.2229, 0.1554, 0.8214], ["Ti", 0.3207, 0.0229, 0.9333], ["N", 0.978, 0.9077, 0.6915], ["N", 0.0716, 0.0, 0.8021], ["O", 0.2064, 0.6709, 0.8739], ["O", 0.7372, 0.8958, 0.8701], ["O", 0.8167, 0.4476, 0.9145], ["N", 0.3043, 0.6459, 0.8208], ["O", 0.8735, 0.6658, 0.716], ["O", 0.2916, 0.1938, 0.9613], ["O", 0.1557, 0.8833, 0.9594], ["O", 0.6584, 0.1297, 0.8998], ["Si", 0.8629, 0.1756, 0.6873], ["O", 0.9719, 0.4694, 0.9601], ["Ti", 0.0073, 0.3302, 0.9402], ["Ti", 0.497, 0.6316, 0.6776], ["Si", 0.5728, 0.3219, 0.8388], ["O", 0.8424, 0.6759, 0.6568], ["O", 0.6032, 0.941, 0.6944], ["Ti", 0.7711, 0.0736, 0.8834], ["Ti", 0.2874, 0.2806, 0.7644], ["Si", 0.8384, 0.7392, 0.6883], ["N", 0.42, 0.3088, 0.7335], ["Si", 0.6633, 0.2904, 0.6873], ["N", 0.5219, 0.8342, 0.797], ["N", 0.8096, 0.7385, 0.7942], ["O", 0.9883, 0.9021, 0.8613], ["O", 0.8279, 0.3164, 0.8019], ["O", 0.4354, 0.6998, 0.6508]]}, "structure_after_r2scan": {"lattice_angstrom": [[9.567, 5.524, 0.0], [-9.567, 5.524, 0.0], [0.0, 0.0, 45.65]], "sites_fractional": [["Ga", 0.0037, 0.5019, 0.6199], ["Ga", 0.1729, 0.8479, 0.6143], ["Ga", 0.0151, 0.9946, 0.6128], ["Ga", 0.1698, 0.3337, 0.6122], ["Ga", 0.3458, 0.674, 0.6156], ["Ga", 0.3396, 0.1714, 0.6127], ["Ga", 0.5005, 0.4972, 0.6141], ["Ga", 0.6683, 0.8336, 0.6096], ["Ga", 0.4981, 0.0001, 0.6132], ["Ga", 0.6688, 0.3325, 0.6151], ["Ga", 0.836, 0.6657, 0.6175], ["Ga", 0.8363, 0.1635, 0.6171], ["N", 0.1734, 0.6733, 0.6046], ["N", 0.3365, 0.0059, 0.5983], ["N", 0.1694, 0.1665, 0.599], ["N", 0.337, 0.5038, 0.5999], ["N", 0.5065, 0.8385, 0.5985], ["N", 0.5082, 0.3386, 0.5989], ["N", 0.6691, 0.6662, 0.6016], ["N", 0.8428, 0.9982, 0.602], ["N", 0.6707, 0.164, 0.6014], ["N", 0.8393, 0.5016, 0.6026], ["N", 0.9971, 0.8235, 0.5987], ["N", 0.0002, 0.3345, 0.6024], ["Ga", 0.1669, 0.6672, 0.5596], ["Ga", 0.3334, 0.0008, 0.5567], ["Ga", 0.1674, 0.1667, 0.5569], ["Ga", 0.3344, 0.501, 0.5577], ["Ga", 0.4997, 0.8339, 0.5566], ["Ga", 0.5016, 0.3341, 0.5572], ["Ga", 0.6675, 0.6653, 0.5579], ["Ga", 0.8358, 0.0013, 0.5579], ["Ga", 0.6672, 0.1665, 0.5585], ["Ga", 0.8348, 0.5007, 0.5594], ["Ga", 0.999, 0.8311, 0.5571], ["Ga", 0.9993, 0.3342, 0.5589], ["N", 0.0, 0.5, 0.5437], ["N", 0.1667, 0.8333, 0.5437], ["N", 0.0, 0.0, 0.5437], ["N", 0.1667, 0.3333, 0.5437], ["N", 0.3333, 0.6667, 0.5437], ["N", 0.3333, 0.1667, 0.5437], ["N", 0.5, 0.5, 0.5437], ["N", 0.6667, 0.8333, 0.5437], ["N", 0.5, 0.0, 0.5437], ["N", 0.6667, 0.3333, 0.5437], ["N", 0.8333, 0.6667, 0.5437], ["N", 0.8333, 0.1667, 0.5437], ["Ga", 0.0, 0.5, 0.5008], ["Ga", 0.1667, 0.8333, 0.5008], ["Ga", 0.0, 0.0, 0.5008], ["Ga", 0.1667, 0.3333, 0.5008], ["Ga", 0.3333, 0.6667, 0.5008], ["Ga", 0.3333, 0.1667, 0.5008], ["Ga", 0.5, 0.5, 0.5008], ["Ga", 0.6667, 0.8333, 0.5008], ["Ga", 0.5, 0.0, 0.5008], ["Ga", 0.6667, 0.3333, 0.5008], ["Ga", 0.8333, 0.6667, 0.5008], ["Ga", 0.8333, 0.1667, 0.5008], ["N", 0.1667, 0.6667, 0.4868], ["N", 0.3333, 1.0, 0.4868], ["N", 0.1667, 0.1667, 0.4868], ["N", 0.3333, 0.5, 0.4868], ["N", 0.5, 0.8333, 0.4868], ["N", 0.5, 0.3333, 0.4868], ["N", 0.6667, 0.6667, 0.4868], ["N", 0.8333, 1.0, 0.4868], ["N", 0.6667, 0.1667, 0.4868], ["N", 0.8333, 0.5, 0.4868], ["N", 0.0, 0.8333, 0.4868], ["N", 1.0, 0.3333, 0.4868], ["Ga", 0.1667, 0.6667, 0.4439], ["Ga", 0.3333, 1.0, 0.4439], ["Ga", 0.1667, 0.1667, 0.4439], ["Ga", 0.3333, 0.5, 0.4439], ["Ga", 0.5, 0.8333, 0.4439], ["Ga", 0.5, 0.3333, 0.4439], ["Ga", 0.6667, 0.6667, 0.4439], ["Ga", 0.8333, 1.0, 0.4439], ["Ga", 0.6667, 0.1667, 0.4439], ["Ga", 0.8333, 0.5, 0.4439], ["Ga", 0.0, 0.8333, 0.4439], ["Ga", 1.0, 0.3333, 0.4439], ["N", 0.0, 0.5, 0.4299], ["N", 0.1667, 0.8333, 0.4299], ["N", 0.0, 0.0, 0.4299], ["N", 0.1667, 0.3333, 0.4299], ["N", 0.3333, 0.6667, 0.4299], ["N", 0.3333, 0.1667, 0.4299], ["N", 0.5, 0.5, 0.4299], ["N", 0.6667, 0.8333, 0.4299], ["N", 0.5, 0.0, 0.4299], ["N", 0.6667, 0.3333, 0.4299], ["N", 0.8333, 0.6667, 0.4299], ["N", 0.8333, 0.1667, 0.4299], ["Ga", 0.0, 0.5, 0.387], ["Ga", 0.1667, 0.8333, 0.387], ["Ga", 0.0, 0.0, 0.387], ["Ga", 0.1667, 0.3333, 0.387], ["Ga", 0.3333, 0.6667, 0.387], ["Ga", 0.3333, 0.1667, 0.387], ["Ga", 0.5, 0.5, 0.387], ["Ga", 0.6667, 0.8333, 0.387], ["Ga", 0.5, 0.0, 0.387], ["Ga", 0.6667, 0.3333, 0.387], ["Ga", 0.8333, 0.6667, 0.387], ["Ga", 0.8333, 0.1667, 0.387], ["N", 0.1667, 0.6667, 0.373], ["N", 0.3333, 1.0, 0.373], ["N", 0.1667, 0.1667, 0.373], ["N", 0.3333, 0.5, 0.373], ["N", 0.5, 0.8333, 0.373], ["N", 0.5, 0.3333, 0.373], ["N", 0.6667, 0.6667, 0.373], ["N", 0.8333, 1.0, 0.373], ["N", 0.6667, 0.1667, 0.373], ["N", 0.8333, 0.5, 0.373], ["N", 0.0, 0.8333, 0.373], ["N", 1.0, 0.3333, 0.373], ["H", 0.3333, 1.0, 0.3507], ["H", 0.1667, 0.1667, 0.3507], ["H", 0.3333, 0.5, 0.3507], ["H", 0.5, 0.8333, 0.3507], ["H", 0.6667, 0.6667, 0.3507], ["H", 0.6667, 0.1667, 0.3507], ["H", 0.8333, 0.5, 0.3507], ["H", 0.0, 0.8333, 0.3507], ["H", 1.0, 0.3333, 0.3507], ["Ga", 0.0005, 0.4982, 0.0022], ["Ga", 0.1654, 0.8388, 0.998], ["Ga", 0.987, 0.9941, 0.9983], ["Ga", 0.1619, 0.3313, 0.002], ["Ga", 0.3493, 0.675, 0.0003], ["Ga", 0.3235, 0.168, 0.0004], ["Ga", 0.4976, 0.4931, 0.9977], ["Ga", 0.6484, 0.8223, 0.0014], ["Ga", 0.49, 0.9952, 0.9968], ["Ga", 0.663, 0.3316, 0.0011], ["Ga", 0.8356, 0.6646, 0.9993], ["Ga", 0.8268, 0.1633, 0.0028], ["N", 0.172, 0.6698, 0.011], ["N", 0.3292, 0.0034, 0.0134], ["N", 0.154, 0.1613, 0.0144], ["N", 0.3338, 0.4997, 0.0132], ["N", 0.4976, 0.8409, 0.0174], ["N", 0.4957, 0.3294, 0.0146], ["N", 0.6648, 0.6617, 0.012], ["N", 0.8203, 0.9918, 0.0143], ["N", 0.6589, 0.1627, 0.0134], ["N", 0.8336, 0.4995, 0.0151], ["N", 0.9966, 0.8323, 0.0137], ["N", 0.9955, 0.3311, 0.0157], ["Ga", 0.1686, 0.6686, 0.0559], ["Ga", 0.3337, 0.0007, 0.056], ["Ga", 0.1647, 0.1651, 0.0569], ["Ga", 0.3342, 0.5004, 0.0565], ["Ga", 0.5001, 0.8355, 0.0583], ["Ga", 0.4992, 0.3327, 0.0568], ["Ga", 0.6667, 0.6656, 0.0561], ["Ga", 0.8319, 0.9984, 0.0569], ["Ga", 0.6641, 0.1651, 0.0564], ["Ga", 0.833, 0.5001, 0.0573], ["Ga", 0.9998, 0.8335, 0.0563], ["Ga", 0.9995, 0.333, 0.0578], ["N", 0.0, 0.5, 0.0709], ["N", 0.1667, 0.8333, 0.0709], ["N", 0.0, 0.0, 0.0709], ["N", 0.1667, 0.3333, 0.0709], ["N", 0.3333, 0.6667, 0.0709], ["N", 0.3333, 0.1667, 0.0709], ["N", 0.5, 0.5, 0.0709], ["N", 0.6667, 0.8333, 0.0709], ["N", 0.5, 0.0, 0.0709], ["N", 0.6667, 0.3333, 0.0709], ["N", 0.8333, 0.6667, 0.0709], ["N", 0.8333, 0.1667, 0.0709], ["Ga", 0.0, 0.5, 0.1138], ["Ga", 0.1667, 0.8333, 0.1138], ["Ga", 0.0, 0.0, 0.1138], ["Ga", 0.1667, 0.3333, 0.1138], ["Ga", 0.3333, 0.6667, 0.1138], ["Ga", 0.3333, 0.1667, 0.1138], ["Ga", 0.5, 0.5, 0.1138], ["Ga", 0.6667, 0.8333, 0.1138], ["Ga", 0.5, 0.0, 0.1138], ["Ga", 0.6667, 0.3333, 0.1138], ["Ga", 0.8333, 0.6667, 0.1138], ["Ga", 0.8333, 0.1667, 0.1138], ["N", 0.1667, 0.6667, 0.1278], ["N", 0.3333, 1.0, 0.1278], ["N", 0.1667, 0.1667, 0.1278], ["N", 0.3333, 0.5, 0.1278], ["N", 0.5, 0.8333, 0.1278], ["N", 0.5, 0.3333, 0.1278], ["N", 0.6667, 0.6667, 0.1278], ["N", 0.8333, 1.0, 0.1278], ["N", 0.6667, 0.1667, 0.1278], ["N", 0.8333, 0.5, 0.1278], ["N", 0.0, 0.8333, 0.1278], ["N", 1.0, 0.3333, 0.1278], ["Ga", 0.1667, 0.6667, 0.1707], ["Ga", 0.3333, 1.0, 0.1707], ["Ga", 0.1667, 0.1667, 0.1707], ["Ga", 0.3333, 0.5, 0.1707], ["Ga", 0.5, 0.8333, 0.1707], ["Ga", 0.5, 0.3333, 0.1707], ["Ga", 0.6667, 0.6667, 0.1707], ["Ga", 0.8333, 1.0, 0.1707], ["Ga", 0.6667, 0.1667, 0.1707], ["Ga", 0.8333, 0.5, 0.1707], ["Ga", 0.0, 0.8333, 0.1707], ["Ga", 1.0, 0.3333, 0.1707], ["N", 0.0, 0.5, 0.1847], ["N", 0.1667, 0.8333, 0.1847], ["N", 0.0, 0.0, 0.1847], ["N", 0.1667, 0.3333, 0.1847], ["N", 0.3333, 0.6667, 0.1847], ["N", 0.3333, 0.1667, 0.1847], ["N", 0.5, 0.5, 0.1847], ["N", 0.6667, 0.8333, 0.1847], ["N", 0.5, 0.0, 0.1847], ["N", 0.6667, 0.3333, 0.1847], ["N", 0.8333, 0.6667, 0.1847], ["N", 0.8333, 0.1667, 0.1847], ["Ga", 0.0, 0.5, 0.2276], ["Ga", 0.1667, 0.8333, 0.2276], ["Ga", 0.0, 0.0, 0.2276], ["Ga", 0.1667, 0.3333, 0.2276], ["Ga", 0.3333, 0.6667, 0.2276], ["Ga", 0.3333, 0.1667, 0.2276], ["Ga", 0.5, 0.5, 0.2276], ["Ga", 0.6667, 0.8333, 0.2276], ["Ga", 0.5, 0.0, 0.2276], ["Ga", 0.6667, 0.3333, 0.2276], ["Ga", 0.8333, 0.6667, 0.2276], ["Ga", 0.8333, 0.1667, 0.2276], ["N", 0.1667, 0.6667, 0.2416], ["N", 0.3333, 1.0, 0.2416], ["N", 0.1667, 0.1667, 0.2416], ["N", 0.3333, 0.5, 0.2416], ["N", 0.5, 0.8333, 0.2416], ["N", 0.5, 0.3333, 0.2416], ["N", 0.6667, 0.6667, 0.2416], ["N", 0.8333, 1.0, 0.2416], ["N", 0.6667, 0.1667, 0.2416], ["N", 0.8333, 0.5, 0.2416], ["N", 0.0, 0.8333, 0.2416], ["N", 1.0, 0.3333, 0.2416], ["H", 0.3333, 1.0, 0.2639], ["H", 0.1667, 0.1667, 0.2639], ["H", 0.3333, 0.5, 0.2639], ["H", 0.5, 0.8333, 0.2639], ["H", 0.6667, 0.6667, 0.2639], ["H", 0.6667, 0.1667, 0.2639], ["H", 0.8333, 0.5, 0.2639], ["H", 0.0, 0.8333, 0.2639], ["H", 1.0, 0.3333, 0.2639], ["O", 0.2789, 0.7073, 0.7659], ["N", 0.8175, 0.2981, 0.6973], ["O", 0.4152, 0.9334, 0.6483], ["O", 0.3798, 0.2192, 0.6508], ["Si", 0.1398, 0.9808, 0.6789], ["O", 0.6268, 0.3421, 0.874], ["N", 0.2743, 0.0274, 0.8518], ["O", 0.3404, 0.7738, 0.7073], ["Si", 0.1672, 0.5652, 0.8451], ["O", 0.347, 0.484, 0.6987], ["N", 0.403, 0.7285, 0.9136], ["O", 0.0216, 0.5074, 0.66], ["O", 0.1116, 0.4105, 0.9081], ["O", 0.0337, 0.3005, 0.6913], ["Si", 0.1419, 0.0072, 0.8739], ["Ti", 0.8978, 0.6965, 0.7567], ["Ti", 0.5175, 0.7643, 0.8413], ["Ti", 0.3263, 0.3155, 0.6727], ["Si", 0.4022, 0.002, 0.838], ["Si", 0.3996, 0.3177, 0.9389], ["Ti", 0.4395, 0.9437, 0.687], ["N", 0.4551, 0.8897, 0.8569], ["Si", 0.6898, 0.8877, 0.7135], ["O", 0.209, 0.1406, 0.6933], ["Ti", 0.3574, 0.1073, 0.7214], ["O", 0.6408, 0.558, 0.7517], ["O", 0.3284, 0.9198, 0.9036], ["N", 0.1391, 0.9872, 0.911], ["Ti", 0.3215, 0.5304, 0.8968], ["N", 0.718, 0.4606, 0.821], ["Ti", 0.0167, 0.0415, 0.7262], ["O", 0.8961, 0.1956, 0.8586], ["N", 0.446, 0.9465, 0.9568], ["Si", 0.9936, 0.4305, 0.6917], ["O", 0.847, 0.7857, 0.9077], ["Ti", 0.2018, 0.7296, 0.7328], ["O", 0.1449, 0.1587, 0.8655], ["O", 0.0175, 0.5337, 0.8313], ["O", 0.3685, 0.5188, 0.7568], ["Si", 0.5933, 0.4016, 0.7385], ["O", 0.5001, 0.7317, 0.969], ["N", 0.637, 0.831, 0.7484], ["Si", 0.6662, 0.937, 0.778], ["O", 0.7421, 0.6714, 0.8537], ["O", 0.1408, 0.341, 0.9621], ["Si", 0.8413, 0.4875, 0.9484], ["O", 0.6985, 0.358, 0.9616], ["N", 0.1954, 0.433, 0.8581], ["N", 0.2436, 0.3211, 0.8035], ["O", 0.8411, 0.051, 0.7124], ["O", 0.8736, 0.6429, 0.959], ["O", 0.8125, 0.9818, 0.7957], ["N", 0.5457, 0.161, 0.8269], ["Ti", 0.2241, 0.9758, 0.7777], ["Ti", 0.0627, 0.2616, 0.877], ["N", 0.6887, 0.7553, 0.693], ["Ti", 0.6543, 0.215, 0.7894], ["O", 0.3447, 0.3931, 0.9141], ["O", 0.3555, 0.9837, 0.7475], ["O", 0.6456, 0.3226, 0.7606], ["Si", 0.5013, 0.8374, 0.9423], ["Si", 0.3492, 0.804, 0.8873], ["O", 0.8473, 0.1623, 0.9621], ["N", 0.5138, 0.1396, 0.6985], ["N", 0.9261, 0.9593, 0.9587], ["O", 0.0939, 0.7953, 0.7538], ["Si", 0.355, 0.7672, 0.7968], ["Ti", 0.2178, 0.4497, 0.7292], ["O", 0.8291, 0.1151, 0.6556], ["O", 0.4538, 0.6092, 0.8663], ["Si", 0.7106, 0.6161, 0.8197], ["O", 0.2054, 0.3259, 0.6506], ["Ti", 0.3621, 0.4571, 0.8286], ["N", 0.5467, 0.5936, 0.8106], ["Si", 0.84, 0.0315, 0.942], ["Si", 0.9121, 0.9123, 0.7893], ["O", 0.6732, 0.3238, 0.6538], ["Si", 0.8266, 0.8097, 0.8734], ["Ti", 0.6426, 0.2813, 0.9084], ["O", 0.6748, 0.9257, 0.9335], ["O", 0.6541, 0.0728, 0.7706], ["Ti", 0.5477, 0.6425, 0.7691], ["N", 0.4589, 0.2163, 0.9226], ["O", 0.4964, 0.4513, 0.9593], ["O", 0.1857, 0.0755, 0.7466], ["O", 0.1346, 0.9634, 0.6432], ["N", 0.9209, 0.9023, 0.7512], ["N", 0.3433, 0.1546, 0.7911], ["N", 0.1017, 0.5318, 0.7199], ["Si", 0.8786, 0.4751, 0.8092], ["O", 0.6569, 0.4174, 0.7057], ["O", 0.2399, 0.9305, 0.6944], ["Ti", 0.9959, 0.8621, 0.9349], ["O", 0.9154, 0.5634, 0.779], ["O", 0.438, 0.3411, 0.8402], ["O", 0.5047, 0.4947, 0.6554], ["O", 0.1324, 0.2694, 0.7414], ["N", 0.9217, 0.1361, 0.9117], ["O", 0.3253, 0.8967, 0.8071], ["Ti", 0.23, 0.1523, 0.8218], ["Ti", 0.3191, 0.0193, 0.9336], ["N", 0.9794, 0.9167, 0.6925], ["N", 0.0803, 0.9972, 0.8018], ["O", 0.2051, 0.6681, 0.8744], ["O", 0.7294, 0.8876, 0.8684], ["O", 0.827, 0.4439, 0.9147], ["N", 0.3096, 0.6407, 0.8225], ["O", 0.8708, 0.6667, 0.7164], ["O", 0.292, 0.1837, 0.9608], ["O", 0.1526, 0.879, 0.9592], ["O", 0.6606, 0.1319, 0.8984], ["Si", 0.8658, 0.1774, 0.6884], ["O", 0.9746, 0.4677, 0.9608], ["Ti", 0.0079, 0.3273, 0.9401], ["Ti", 0.4993, 0.6274, 0.6778], ["Si", 0.5775, 0.3223, 0.8402], ["O", 0.847, 0.6881, 0.657], ["O", 0.5994, 0.9379, 0.6944], ["Ti", 0.7705, 0.069, 0.8837], ["Ti", 0.2821, 0.262, 0.7649], ["Si", 0.8422, 0.7468, 0.6894], ["N", 0.4183, 0.3, 0.7355], ["Si", 0.6624, 0.2911, 0.6881], ["N", 0.5299, 0.8257, 0.7996], ["N", 0.8224, 0.7359, 0.7951], ["O", 0.9846, 0.8981, 0.8609], ["O", 0.8327, 0.3135, 0.8021], ["O", 0.4397, 0.6978, 0.6507]]}, "definitions": "The barrier for holes is the channel's valence edge less the insulator's, and that for electrons is the insulator's conduction edge less the channel's. By our own rule, the glass's valence edge passes over one filled level for every 20 anions, which in oxides usually puts it 0.2 to 0.7 eV under the highest, and with nitrogen can put it further. Its conduction edge passes over up to as many empty levels that are spread over fewer than ten atoms.", "run_times": ["r²SCAN and HSE06 on the channel's crystal (4 atoms): 11 s on 16 vCPUs (Intel Xeon).", "melt, quench and vibrations of the glass with PET-MAD, 6 runs (115 atoms): 1,496 to 3,101 s each on 4 vCPUs (AMD EPYC).", "r²SCAN relaxation of the glass in the DFT code, 6 runs (115 atoms): 349 to 1,073 s each on 16 vCPUs (Intel Xeon).", "levels of the glass in the DFT code, once with HSE06 and twice with dielectric-dependent PBE0, 6 runs (115 atoms): 582 to 804 s each on 16 vCPUs (Intel Xeon).", "melt and quench of the insulator on the channel with PET-MAD, 10 runs (296 atoms): 568 to 1,846 s each on 16 vCPUs (AMD EPYC, Intel Xeon).", "r²SCAN relaxation of the stack in the DFT code, 10 runs (386 atoms): 430 to 943 s each on 16 vCPUs (Intel Xeon)."]}